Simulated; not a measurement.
{"formula": "La3Ag", "space_group": "P4/mmm", "property": "relaxed structure and formation energy", "method": {"name": "r²SCAN", "program": "dft", "known_error": "On alloys and other crystals with few anions or none in our tests, it missed measured formation enthalpies by 0.05 eV per atom and volumes by 1.5% on average. Its competing phases and elements may have used any of our builds. Put on one zero, their energies agreed within 0.13 meV per atom in nine of ten, but about one magnetic run in fifty ended in another state."}, "notes": ["The hull is built from a list of measured and predicted phases of these elements, in the same method. Most of those were relaxed by a learned potential and then loosely by DFT, which in a few left the potential's cell as it was.", "In our tests the cohesive energies of 22 transition metals missed by 0.4 eV per atom on average, and a compound carries its elements' errors in proportion.", "The states at the Fermi level are averaged over about 0.1 eV.", "A label such as La1 counts that element's sites, in the structure's order.", "The formation energy is relative to double hcp La and fcc Ag."], "caution": "Some of these results are doubtful; see the notes after them.", "structure": {"cell": {"a": 3.822, "c": 8.832}, "sites": [["La", "1a", 0, 0, 0], ["La", "2h", 0.5, 0.5, 0.2871], ["Ag", "1b", 0, 0, 0.5]], "relaxed_in": "r²SCAN", "before_relaxation": {"source": "a calculated one from the Alexandria database", "space_group": "P4/mmm", "cell": {"a": 3.82, "c": 8.808}, "sites": [["La", "1a", 0, 0, 0], ["La", "2h", 0.5, 0.5, 0.2839], ["Ag", "1b", 0, 0, 0.5]]}}, "values": {"formation_energy_eV_per_atom": -0.116, "energy_above_hull_meV_per_atom": 20, "cohesive_energy_eV_per_atom": 3.78, "band_gap_eV": 0.0, "states_at_fermi_level_per_eV_per_atom": 1.34, "unenhanced_sommerfeld_coefficient_mJ_per_K2_per_mol_of_atoms": 3.16, "density_g_per_cm3": 6.75, "volume_Å3_per_atom": 32.25, "magnetic_order": "ferromagnetic", "kind_of_order_is_decided_in_this_method": false, "net_moment_μB_per_formula_unit": 0.87, "dimensions_of_bonding": 3, "is_polar": false, "nearest_neighbours_Å": {"La–Ag": 3.29, "La–La": 3.71}, "neighbours": {"La1": "12 La (8 at 3.71 and 4 at 3.82 Å) [cuboctahedron]", "La2": "4 Ag at 3.29 Å and 9 La (4 at 3.71, 1 at 3.76 and 4 at 3.82 Å)", "Ag": "8 La at 3.29 Å [cube]"}, "shortest_distances_of_other_pairs_Å": {"Ag–Ag": 3.82}, "energy_above_that_mixture_meV_per_atom": 20}, "notes_on_the_results": {"notes": ["DFT reaches this structure both by itself and after a learned potential has taken the relaxation's first steps. No distortion of lower symmetry was looked for, except any that an order of spins or orbitals brings, so the crystal may be unstable against one.", "Learned potentials relaxed some other structures of this formula and put them higher, and DFT didn't calculate them. The nearest are in space groups P6_3/mmc and Pm-3m, and are estimated to lie about 80 and 125 meV per atom higher.", "The relaxed crystal is itself among the listed phases, one from Alexandria.", "The magnetic order is undecided, since the lowest states are too close to rank with confidence. DFT often gives a metal weak moments that the real one lacks, so this one's may not be real."]}, "run_times": {"relaxation_and_ground_state": ["The learned potential PET-MAD, first guess at the structure, which DFT may not use (4 atoms): 14 s on 4 vCPUs (AMD EPYC).", "r²SCAN single point, 9 runs: from 6 s (4 atoms, 256 k-points, light settings) to 40 s (8 atoms, 128 k-points, spin-polarised, light settings) on 4 vCPUs (AMD EPYC), summing to 2.7 min.", "r²SCAN relaxation, 4 runs (4 atoms): from 12 s (294 k-points, 5 steps) to 28 s (294 k-points, spin-polarised, 6 steps) on 4 vCPUs (AMD EPYC), summing to 73 s.", "r²SCAN relaxation, 2 runs (4 atoms, 1,620 k-points, 5 steps): 16 s and 46 s (spin-polarised) on 16 vCPUs (AMD EPYC).", "r²SCAN single point with band energies (4 atoms, 1,620 k-points, bands at 164 k-points, spin-polarised): 20 s on 16 vCPUs (AMD EPYC).", "Together these used 38 vCPU-minutes."]}}